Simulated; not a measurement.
{"formula": "Bi2O2(TeO3)", "space_group": "Aem2", "property": "point defect", "of": {"defect": "F on O's site", "site": ["O", "4c", 0.2095, 0.25, 0.3492]}, "method": {"name": "r²SCAN+rVV10 supercell at one k-point, searched from several starting structures in PBEsol, corrected for its size, and set against HSE06's band edges", "program": "VASP 6.6.1, with our DFT code for the band edges and the permittivity, and pydefect 0.10.1 for the correction", "known_error": "Twenty donors' levels were 0.15 eV from measured ones on average, but the seven deeper than 0.1 eV were 0.4 off and the worst 1.4; formation energies were 0.5 eV off for Schottky and Frenkel pairs, nearly all in halides, and a like calculation of neutral oxygen vacancies was 0.8 eV off."}, "notes": ["Only the nearest neighbours are listed, so longer bonds may be left out. In such a compound of Bi, HSE06's gap may be too wide as well as too narrow, and the levels' depths err with it. The edges' error also passes into the formation energies of charged states, and of those with a shallow or localised carrier.", "The remaining notes are on the crystal's structure and ground state.", "Without spin–orbit coupling, a wide gap in r²SCAN+rVV10 of an oxide of Bi is typically within about 10% of the measured edge of absorption."], "values": {"host_band_gap_eV": 3.14, "stable_charges": [1, -1], "transition_levels": [{"charges": "+1/-1", "above_valence_band_eV": 2.73, "below_conduction_band_eV": 0.41}], "formation_energy_with_fermi_level_at_valence_band_top_eV": {"+1": -1.94, "-1": 3.52}, "formation_energy_with_fermi_level_in_mid_gap_eV": -0.37, "growth_for_these_energies": {"favours_the_defect": "most", "chemical_potentials_from_elements_at_0_K_eV": {"F": -3.4, "O": -1.78}, "in_equilibrium_with": ["elemental Te", "solid Bi₂O(TeO₃)₂ from the Materials Project", "solid BiOF from the Materials Project"]}}, "structure": {"cell": {"a": 11.542, "b": 16.442, "c": 5.497}, "sites": [["Bi", "4c", 0.1208, 0.25, 0], ["Bi", "4c", 0.3763, 0.25, 0.4822], ["Bi", "8d", 0.1088, 0.085, 0.4682], ["Te", "8d", 0.3685, 0.0797, 0.9602], ["O", "4a", 0, 0, 0.2671], ["O", "4c", 0.2095, 0.25, 0.3492], ["O", "8d", 0.0186, 0.1606, 0.1884], ["O", "8d", 0.2349, 0.0454, 0.1216], ["O", "8d", 0.2965, 0.1593, 0.7682], ["O", "8d", 0.4336, 0.1449, 0.2061]], "relaxed_in": "r²SCAN+rVV10", "starting_structure": "a measured one from the Crystallography Open Database"}, "ground_state": {"method": "r²SCAN+rVV10", "program": "our DFT code", "energy_above_hull_meV_per_atom": 0, "magnetic_order": "none"}, "notes_on_the_results": {"notes": ["Charges from +1 to −1 were calculated, in a supercell of 96 atoms whose images lie 11.5 Å apart. There, at one mean-value k-point, away from Γ, VASP relaxed eleven defect structures with PBEsol, and then, with r²SCAN+rVV10, the best at each charge that the defect held. A relaxation stops, often at its first step in the second functional, once it is predicted to gain under 4 meV more in the first or 8 meV in the second, and that gain is counted. One that runs out of steps may have up to 50 meV left. The size correction (after Kumagai and Oba) uses a static permittivity of 17 to 51 by axis. Of three sites it is on the one that is lowest at a charge of +1, by 0.08 and 0.63 eV in PBEsol. Its other charges were started only there, and on another site its levels may differ. Of the six sites that O has, only three were calculated.", "Aligned by the mean electrostatic potential, HSE06's valence-band top lies 0.45 eV below r²SCAN+rVV10's, and its conduction-band bottom 0.23 eV above r²SCAN+rVV10's, whose gap is 2.47 eV with the supercell's settings. These values leave out spin–orbit coupling, which narrows the ground state's gap by 0.07 eV. Unless it is said below, a deep level stays put while those edges move, so its depth changes by that edge's shift.", "The level (+1/−1) takes more than one electron at once (negative U), and there the charge 0 lies 0.40 eV higher by a hydrogen-like estimate.", "At a charge of +1, it has 2 Bi at 2.19 to 2.50 Å, where O had 2 Bi at 2.06 to 2.18 Å. At a charge of −1, it has 2 Bi at 2.32 to 2.39 Å and 2 O at 2.73 Å, where O had 2 Bi at 2.06 to 2.18 Å and 2 O at 2.79 to 2.92 Å, and one O atom has moved 1.0 Å towards the defect's site.", "At a charge of −1 the extra electrons spread widely from each of the search's usual starting structures that settled in PBEsol, whose conduction band lies too low. So four distorted starting structures were relaxed again at a k-point where that band lies 0.34 eV higher. The lowest structure that kept those electrons localised was relaxed in r²SCAN+rVV10 at the usual k-point, and kept them there too.", "F₂ and O₂ are taken as no richer than at 1000 K and 1 bar, and all else is at 0 K. With the Fermi level less than 1.94 eV above the valence-band top its energy is below zero, so it would form until it had pushed the Fermi level back."]}, "run_times": {"this_property": ["Our DFT code, r²SCAN single point (32 atoms, 24 k-points): 40 s on 4 vCPUs (Intel Xeon 6975P-C).", "Our DFT code, r²SCAN single point (32 atoms, 96 k-points): 19 s on 16 vCPUs (AMD EPYC).", "Our DFT code, r²SCAN single point with band energies, 3 runs (32 atoms): from 35 s (48 k-points, bands at 4 k-points) to 1.9 min (24 k-points, bands at 28 k-points) on 4 vCPUs, summing to 3.4 min.", "Our DFT code, HSE06 single point with band energies (32 atoms, 24 k-points, bands at 1 k-point): 2.4 min on 32 vCPUs (AMD EPYC).", "Our DFT code, r²SCAN DFPT Γ-point phonons, permittivity and Born charges with their ground state (32 atoms, 45 k-points, further k-points of its own for the field's response): 11 s on one H100 GPU.", "Our DFT code, r²SCAN DFPT Γ-point phonons with their ground state (32 atoms, 120 k-points): 6.2 min on 16 vCPUs (AMD EPYC).", "pydefect, finite-size charge corrections, 11 runs: 2 to 4 s each on 4 vCPUs, summing to 27 s.", "Its runs, timed or not, include those on the perfect crystal, and any on an element, but not those behind its hull of competing phases."]}}